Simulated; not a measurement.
{"subject": "Diffusion of one Cu adatom on Ir(111) with a quarter monolayer of Cl", "series": ["Adatoms on Ir(111) with a quarter monolayer of Cl, in which the adatom changes", "Cu adatoms on Ir(111), with a quarter monolayer of an adsorbate, in which the adsorbate changes"], "substrate": "The cell has Ir₆₄Cl₄ and one adatom, in 10.83 × 10.83 Å at 60°, and is 23.7 Å high. It was cut from the fcc crystal (a = 3.830 Å in PBEsol), with close-packed rows along x, and its lowest 32 atoms are held. The added element's arrangement is a chosen model, p(2×2) and begun in the fcc hollows, and wasn't compared with others, such as mixed, clustered or misfitted ones. The clean slab was relaxed in each semilocal method, also from one random shake, which found nothing lower by over 0.02 eV. No other reconstruction was tried, whatever the real face does.", "method": {"PBEsol": "Plane-wave PAW in the DFT code, with a cutoff of 420 eV (the middle of a smooth one), 3 × 3 k-points centred on Γ, Gaussian smearing of 0.15 eV extrapolated to zero, and a dipole correction. Sites and saddles were run without spin, unless a test of each found a lower magnetic state. Each site and saddle is converged to 0.03 eV/Å on DFT's own forces, and each saddle's DFT curvature along its path is negative or nearly zero, unless a doubt says otherwise. Forces had an SCF tolerance of 1e-6 eV an atom, which is looser than the default. Each energy had the default, and the program's search for lower electronic states. In a magnetic slab that search keeps the order of the slab's moments.", "r²SCAN+rVV10": "Converged in the same way at its own lattice constant (+0.1%), with a cutoff of 570 eV. Its points began at PBEsol's, and it had no search of its own for other sites or paths.", "RPBE": "Converged in the same way at its own lattice constant (+1.5%), with a cutoff of 420 eV. PBEsol's points didn't give its barriers, so it had a search of its own, from those paths.", "search": "The learned potential PET-MAD-S v1.6.0, corrected to this case's 66 PBEsol points, proposed the structures. From 10 unlike places it found 9 sites and traced 12 paths between sites. Exchange with the surface's atoms isn't covered. Every energy here is DFT's, but which sites a saddle joins, and the stability of each point in other directions, rest on that corrected potential.", "left_out": "The energies have no zero-point or thermal part, and no spin–orbit coupling. The cell is neutral, and the surface has no defects but those named."}, "known_errors": ["No measurement on a strained, capped, alloyed or partly covered metal was compared. Against 87 measured barriers on flat faces, mostly of metals, r²SCAN+rVV10's median error is 26% (0.08 eV), more often too high than too low, which misses our mark of 20%. Between cases that share an adatom or a substrate and differ by over 0.1 eV, it has the right order in 169 of 186 pairs, with a mean error of 47% of the mean difference. The measurements have errors too, and those of different laboratories sometimes differ severalfold. On the 67 that all three have, the median errors are 25% in r²SCAN+rVV10, 26% in PBEsol and 19% in RPBE.", "Against 26 measured adsorption energies of metal atoms, nearly all on metals, r²SCAN+rVV10's median error is 26% (0.53 eV; always guessing the measured median gives 15%), and it binds too strongly in 21. That misses our mark of 10%.", "A harder search from other starts, begun on another potential, was made for 24 random cases of this sort. It changed none of 31 barriers by over 0.03 eV, and 2 more had a value in only one of the searches. Rearranged structures are only met by chance, and it met one over 0.1 eV below the usual search's lowest in 1 of those cases. In one its lowest site was 1.6 eV (20%) higher.", "In 15 random cases on flat metals, two more layers with a finer k-mesh and more vacuum changed barriers by a mean of 0.01 eV (2% of their mean size) and at most 0.03 eV, and adsorption energies by a mean of 0.04 eV (1% or less of their mean size) and at most 0.14 eV. In 1 case the larger cell gave no barrier. In one more the two cells' lowest sites were unlike structures, 2.8 eV apart.", "In 11 random cases on flat metals, a wider cell changed barriers by a mean of 0.01 eV (3% of their mean size) and at most 0.07 eV, and adsorption energies by a mean of 0.04 eV (1% of their mean size) and at most 0.11 eV. In one more the two cells' lowest sites were unlike structures, 1.1 eV apart."], "meanings": "An adsorption energy is from the clean slab and the free atom, and is negative where the atom binds. A barrier for hopping is the highest saddle on the lowest route that was found from the adatom's lowest site to a copy of it, less that site's energy. A structure counts as rearranged, and not as a site, if an atom of the slab has left its place, or if the adatom lies over 2 Å below where it would touch the slab from above (by covalent radii). The capping Cl isn't counted in that height, so a site may lie between the caps or under them. At a site the Cl may have moved to the next hollow, but not off the slab.", "doubts": ["Some of these results are doubtful; see the notes after them."], "energies_eV": {"barrier for hopping, in the easiest direction": {"PBEsol": 0.466, "r²SCAN+rVV10": 0.518, "RPBE": 0.416}, "adsorption energy": {"PBEsol": -4.038, "r²SCAN+rVV10": -4.238, "RPBE": -3.384}}, "agreement_between_methods": ["The barrier for hopping spans 0.102 eV among these 3 methods, or 22% of their mean size.", "The adsorption energy spans 0.854 eV among these 3 methods, or 22% of their mean size.", "They agree on the sign of each energy that more than one of them gives."], "routes_in_PBEsol": {"barrier for hopping, in the easiest direction": "Routes of this height span the whole plane. On the corrected potential one of them has 7 moves, of 0.6, 0.5, 2.2, 0.5, 0.6, 0.7 and 0.7 Å, and advances by (2.7, -4.7) Å. At its highest saddle it is mostly the surface's atoms that move."}, "sites_and_saddles_in_PBEsol": {"lowest site": {"nearest_neighbours_A": "2 Cl at 2.15, 2 Ir at 2.61", "height_over_the_clean_slab's_outermost_atom_A": 0.28, "most_displaced_atom_of_the_slab": "Cl, by 1.73 Å, with its neighbours 1 Cu at 2.15, 1 Ir at 2.45 Å", "adatom's_Bader_charge_e": 0.55, "adatom's_Hirshfeld_moment_muB": 0.0, "change_in_the_work_function_eV": 0.24, "atoms_around_the_adatom_A": "Cu 0.00 0.00 0.00; Cl -1.85 -1.05 0.32; Cl 1.84 1.08 0.30; Ir -0.63 1.21 -2.22; Ir 0.77 -1.15 -2.21; Ir -1.99 -1.13 -2.12; Ir 2.11 1.20 -2.12; Ir -0.61 -3.45 -2.19; Ir -3.34 1.20 -2.21"}, "saddle of the hop": {"energy_over_the_lowest_site_eV": 0.466, "nearest_neighbours_A": "1 Cl at 2.11, 1 Ir at 2.49, 1 Ir at 2.51, 1 Ir at 2.56", "height_over_the_clean_slab's_outermost_atom_A": 0.06, "most_displaced_atom_of_the_slab": "Cl, by 1.98 Å, with its neighbours 1 Cu at 2.11 Å", "adatom's_Bader_charge_e": 0.42, "adatom's_Hirshfeld_moment_muB": 0.0, "change_in_the_work_function_eV": 0.33, "adatom's_rough_share_of_the_motion_along_the_path": 0.2, "atoms_around_the_adatom_A": "Cu 0.00 0.00 0.00; Cl -1.61 0.99 0.93; Ir -0.08 -1.52 -1.97; Ir 1.29 0.84 -1.98; Ir -1.45 0.85 -1.93; Ir 2.62 -1.51 -1.96; Ir -2.76 -1.49 -1.99; Ir -0.08 3.19 -1.97; Cl 4.03 -0.71 -0.07; Ir -0.07 0.07 -4.14; Cl 1.29 3.99 -0.08"}, "other site 1": {"energy_over_the_lowest_site_eV": 0.448, "nearest_neighbours_A": "1 Cl at 2.15, 1 Ir at 2.47, 1 Ir at 2.48, 1 Ir at 2.69", "height_over_the_clean_slab's_outermost_atom_A": 0.08, "most_displaced_atom_of_the_slab": "Cl, by 1.80 Å, with its neighbours 1 Cu at 2.15, 1 Ir at 2.55 Å", "adatom's_Bader_charge_e": 0.41, "adatom's_Hirshfeld_moment_muB": 0.0, "change_in_the_work_function_eV": 0.1, "atoms_around_the_adatom_A": "Cu 0.00 0.00 0.00; Cl 1.78 1.02 0.64; Ir 0.28 -1.44 -1.99; Ir -1.11 0.95 -2.01; Ir 1.65 0.94 -1.91; Ir -2.42 -1.42 -1.97; Ir 2.96 -1.41 -2.01; Ir 0.28 3.28 -1.98; Cl -3.84 -0.62 -0.08; Ir 0.27 0.17 -4.14"}}, "in_the_other_searches": {"RPBE": {"lowest site": {"nearest_neighbours_A": "2 Cl at 2.20, 2 Ir at 2.70", "size_of_the_adatom's_moment_muB": 0.0}, "saddle of the easiest hop": {"nearest_neighbours_A": "1 Cl at 2.20, 1 Cl at 2.22, 1 Ir at 2.57", "size_of_the_adatom's_moment_muB": 0.0}}}, "clean_surface": {"work_function_eV": {"PBEsol": 4.87, "r²SCAN+rVV10": 5.05, "RPBE": 4.98}, "largest_Hirshfeld_moment_of_an_atom_muB": {"PBEsol": 0.0, "r²SCAN+rVV10": 0.41, "RPBE": 0.0}}, "free_atom": {"moment_muB": {"PBEsol": 1.0, "r²SCAN+rVV10": 1.0, "RPBE": 1.0}}, "notes_on_the_results": {"doubts": ["The search met a structure in which the atom has gone beneath the surface, or displaced or reacted with its atoms, and which is 0.03 eV lower in RPBE. So any barriers are those of a metastable adatom, and the barrier to that structure, which wasn't calculated, may be lower.", "In RPBE a path between sites that is lower than the hop leads down into a rearranged structure, on the corrected potential. It wasn't counted as a hop, so the atom may well sink or react before it hops, and no rates are given.", "At the saddle of the hop one Ir–Cl bond has gone from 2.47 to 2.87 Å, with that Cl 2.11 Å from the adatom. So that barrier is of a move that breaks or stretches such a bond, and only the corrected potential says that it's remade afterwards.", "The clean slab is magnetic in r²SCAN+rVV10 (up to 0.41 μB on an atom), but not in PBEsol and RPBE. That magnetism may be an error of the functional, which its values then carry."]}, "run_times": ["r²SCAN+rVV10 relaxation of a bulk metal in the DFT code (1 atoms): 12 s on 8 vCPUs (AMD EPYC).", "r²SCAN+rVV10 relaxation of a clean slab (68 atoms): 1,620 s on 16 vCPUs (AMD EPYC).", "PBEsol relaxation of a bulk metal in the DFT code (1 atoms): 8 s on 8 vCPUs (AMD EPYC).", "PBEsol relaxation of a clean slab, 2 runs (68 atoms): 102 to 340 s each on 16 vCPUs (Intel Xeon).", "search for sites and paths on the learned potential PET-MAD-S v1.6.0 (69 atoms): 1,298 s on 8 vCPUs (AMD EPYC).", "PBEsol single points that steer the search in the DFT code, 13 runs (69 atoms): 115 to 282 s each on 16 vCPUs (AMD EPYC, AMD EPYC 9R45, Intel Xeon, Intel Xeon 6975P-C).", "search for sites and paths on the learned potential PET-MAD-S v1.6.0, corrected to the DFT points so far, 10 runs (69 atoms): 487 to 3,873 s each on 16 vCPUs (AMD EPYC, Intel Xeon).", "PBEsol points that settle a minimum, and its search for lower states, in the DFT code, 2 runs (69 atoms): 459 to 518 s each on 16 vCPUs (AMD EPYC 9755, Intel Xeon).", "PBEsol points that settle a saddle, and its search for lower states, in the DFT code, 4 runs (69 atoms): 291 to 605 s each on 16 vCPUs (AMD EPYC, AMD EPYC 9755, Intel Xeon).", "search for sites and paths on the learned potential PET-MAD-S v1.6.0, corrected to the DFT points so far, 3 runs (69 atoms): 350 to 1,094 s each on 8 vCPUs (AMD EPYC, Intel Xeon).", "PBEsol single point of a clean slab, with the search for lower states, in the DFT code (68 atoms): 247 s on 16 vCPUs (AMD EPYC).", "PBEsol states of a free atom in the DFT code (1 atoms): 11 s on 8 vCPUs (AMD EPYC).", "r²SCAN+rVV10 single point of a clean slab, with the search for lower states, in the DFT code (68 atoms): 1,183 s on 16 vCPUs (AMD EPYC).", "r²SCAN+rVV10 states of a free atom in the DFT code (1 atoms): 40 s on 8 vCPUs (AMD EPYC).", "r²SCAN+rVV10 points that settle a minimum, and its search for lower states, in the DFT code (69 atoms): 2,934 s on 16 vCPUs (Intel Xeon).", "r²SCAN+rVV10 points that settle a saddle, and its search for lower states, in the DFT code, 3 runs (69 atoms): 760 to 2,726 s each on 16 vCPUs (AMD EPYC, Intel Xeon).", "RPBE relaxation of a bulk metal in the DFT code (1 atoms): 9 s on 8 vCPUs (AMD EPYC).", "RPBE relaxation of a clean slab, 2 runs (68 atoms): 87 to 258 s each on 16 vCPUs (AMD EPYC, Intel Xeon).", "RPBE single point of a clean slab, with the search for lower states, in the DFT code (68 atoms): 279 s on 16 vCPUs (AMD EPYC).", "RPBE states of a free atom in the DFT code (1 atoms): 11 s on 8 vCPUs (AMD EPYC).", "RPBE points that settle a minimum, and its search for lower states, in the DFT code, 7 runs (69 atoms): 387 to 1,068 s each on 16 vCPUs (AMD EPYC 9755, Intel Xeon, Intel Xeon Platinum 8488C).", "RPBE points that settle a saddle, and its search for lower states, in the DFT code, 14 runs (69 atoms): 146 to 1,432 s each on 16 vCPUs (AMD EPYC, AMD EPYC 9755, Intel Xeon, Intel Xeon 6975P-C).", "RPBE single points that steer the search in the DFT code, 23 runs (69 atoms): 43 to 315 s each on 16 vCPUs (AMD EPYC, AMD EPYC 9755, Intel Xeon, Intel Xeon 6975P-C)."]}